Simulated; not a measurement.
{"formula": "B2AsP", "space_group": "P-4m2", "property": "point defect", "of": {"defect": "Be on B's site"}, "method": {"name": "HSE06 supercell at one k-point, with the atoms held where r²SCAN left them after a search in PBEsol, and corrected for its size", "program": "VASP 6.6.1, with our DFT code for the band gap and the permittivities, and pydefect 0.10.1 for the correction"}, "notes": ["Charges from +1 to −1 were calculated, in a supercell of 68 atoms whose images lie 9.9 Å apart. There, at one mean-value k-point, away from Γ, VASP relaxed eight defect structures with PBEsol, and then, with r²SCAN, the best at each charge that the defect held. A relaxation stops, often at its first step in the second functional, once it is predicted to gain under 4 meV more in the first or 8 meV in the second, and that gain is counted. One that runs out of steps may have up to 50 meV left. The size correction (after Kumagai and Oba) uses a static permittivity of 9.1 to 9.2 by axis.", "Only the nearest neighbours are listed, so longer bonds may be left out.", "A shallow level's depth isn't the hybrid's own, since the model takes its mass and permittivity from the study in r²SCAN.", "The remaining notes are on the crystal's structure and ground state.", "The gap in r²SCAN is typically 20 to 30% too narrow, by our tests."], "caution": "Some of these results are doubtful; see the notes after them.", "values": {"host_band_gap_eV": 1.8, "stable_charges": [0, -1], "transition_levels": [{"charges": "0/-1", "above_valence_band_eV": 0.06, "below_conduction_band_eV": 1.75, "kind": "shallow acceptor"}]}, "structure": {"cell": {"a": 3.293, "c": 4.661}, "sites": [["B", "2g", 0, 0.5, 0.2624], ["As", "1a", 0, 0, 0], ["P", "1c", 0.5, 0.5, 0.5]], "relaxed_in": "r²SCAN", "starting_structure": "a calculated one from the Alexandria database"}, "ground_state": {"method": "r²SCAN", "program": "our DFT code", "energy_above_hull_meV_per_atom": 29, "magnetic_order": "none"}, "notes_on_the_results": {"notes": ["VASP then ran HSE06 on two of the defect's structures and on the perfect cell, with the atoms held. Those are the states that were stable in r²SCAN or might become so, and the hybrid hasn't tested any other charge. The valence-band top is the perfect cell's highest level, moved by r²SCAN's step from its k-point to the true top, and the gap of 1.8 eV is HSE06's by our DFT code.", "As the Fermi level rises through the gap, the defect's charge goes from 0 to −1. (0/−1) is shallow: no deeper state of its hole was found, and a hydrogen-like model with a calculated band mass of 0.35 free-electron masses binds it by roughly 0.057 eV. No positive state was found to be stable in the gap.", "Counting from the valence-band top, the study from r²SCAN's energies, in the same gap, has (0/−1) shallow, about 0.057 eV from the valence-band top by a hydrogen-like model.", "At a charge of −1, it has 2 P at 2.06 Å and 2 As at 2.11 Å, where B had 2 P at 1.98 Å and 2 As at 2.05 Å.", "In HSE06 some of the charge is in a band at a charge of 0, so that state is left out.", "These further numbers aren't settled. A state at a charge of 0 isn't counted, since some of the charge is in a band. If it is counted, then by HSE06's own states, at 0 and −1, (0/−1) lies 0.10 eV above the valence-band top. The energy of so spread a hole depends on the cell. At its one k-point, the perfect crystal's highest filled level lies 0.43 eV below the valence-band top, and the hole gains up to 0.15 eV by exchange with itself."], "on_the_method": {"known_error": "Only two deep acceptors' levels were checked, which were 0.06 and 0.13 eV deeper than measured."}}, "run_times": {"this_property": ["Our DFT code, r²SCAN single point (4 atoms, 245 k-points): 5 s on 4 vCPUs (Intel Xeon).", "Our DFT code, HSE06 single point with band energies (4 atoms, 256 k-points, bands at 3 k-points): 16 s on 16 vCPUs (Intel Xeon).", "Our DFT code, r²SCAN single point with band energies (4 atoms, 567 k-points, bands at 4 k-points): 7 s on 4 vCPUs (Intel Xeon).", "Our DFT code, r²SCAN DFPT Γ-point phonons, permittivity and Born charges with their ground state (4 atoms, 490 k-points, 1,690-point k-mesh for the density and further k-points of its own for the field's response): 53 s on 4 vCPUs (AMD EPYC).", "pydefect, finite-size charge corrections, 8 runs: 3 s each on 4 vCPUs (AMD EPYC), summing to 24 s.", "Its runs, timed or not, include those on the perfect crystal, and the semilocal search for the defect's structures."]}}